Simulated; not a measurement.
{"series": "Guests making the same hops into vacancies of amorphous W₆₄B₂₀N₁₆, in which only the guest changes", "guest": "Ru", "host": "amorphous W₆₄B₂₀N₁₆", "what": "One Ru atom on a site of W, hopping into a vacancy of that site's element beside it. A real glass needn't diffuse by vacancies, which can close up, above all when it's warm.", "method": "Plane-wave PAW DFT in our DFT code, in neutral cells at the host's own lattice, with a Gaussian smearing of 0.1 eV and no vibrational terms. r²SCAN relaxed the atoms to about 0.025 eV/Å, and ran climbing-image elastic bands to 0.06, at the one k-point (¼, ¼, ¼) and without the program's default test that a top has only one unstable direction. Its energies are single points with a search for lower electronic states, on a shifted 2×2×2 mesh, with a smooth cutoff centred on 510 eV, and are extrapolated to no smearing. PBEsol and RPBE have the same structures, scaled to the host's volume in that functional, with no relaxation or search of their own, so a very low barrier can come out negative. They start from r²SCAN's state, or for a foreign guest from V to Ni afresh, with a moment on it.", "search": "The learned potential PET-MAD-S 1.6 tried 24 random vacancies, each with up to three of its nearest like atoms. 24 stayed open at both ends of a hop with a barrier, and each took its easiest such hop. r²SCAN ran 12 of them for the host's own atom, and these are among those that it confirmed. So they aren't a fair sample of all its sites, and probably favour that atom over a guest. A guest starts from that atom's band. The potential also relaxed three bowed paths for it, and r²SCAN ran the lowest that went another way, if that was about as low. Other neighbours' hops, and the vacancy's way back round the guest, weren't tried.", "definitions": "The substitution energy is that of exchanging a host atom for the guest, with both elements as reservoirs. It and the binding count from any lower state to which the host relaxed once its atom was put back (host_settled_by_eV). A vacancy's formation energy is against its own element too. The binding is positive where the guest makes the vacancy cheaper to form. The barrier is the path's top over its start. The activation over the host's own atom is the guest's barrier, less that atom's on the same hop and less the binding. An element's reference is its crystal, relaxed in each functional: hexagonal close-packed Ru; body-centred cubic W. A rate is (kT/h) exp(−barrier/kT), with that prefactor assumed, for a guest that is already at the start. It ignores the hop back, and so is no rate of diffusion. Neighbours lie within 0.45 Å of the sum of the two covalent radii. Charges and volumes are Bader's, and are null where the program warned of unstable basins at or beside the guest, and for Be, whose charges proved erratic. Moments are Hirshfeld's, and in a host that is otherwise no magnet a small one on the cell alone may be an artefact. atoms_near lists those within 3.6 Å of the guest, by their x, y and z from it in Å. band is at the one k-point, and gives each image's distance of the guest from its start in Å, and its energy in eV. Of the other bands, an unfinished one was usually stopped as too high, so its top is no saddle, and one to no well ends under 0.05 eV below its top. band's_warnings are the program's own codes. estimated_change_at_a_relaxed_volume_eV comes from the pressures and the bulk modulus, and isn't included in any value.", "lab_check": "This sort of host hasn't been checked. In metallic glasses, changes between guests in the main method's mean activation over the host's own atom missed those in measured activation energies of diffusion by 105% of their size.", "known_errors": "Sites differ, and one guest's barriers in one host scatter by a median 60% of their mean. A missed path leaves a barrier too high. Twice as many bowed paths from another seed moved 48 barriers by a mean of 0.000 eV (0.0% of their mean size). Going from the one k-point to the mesh moved 1309 barriers of voids and vacancies by a mean of 0.05 eV (5% of their mean size), and a 3×3×3 mesh then moved 16 voids' barriers by a mean of 0.02 eV (1% of their mean size). VASP's r²SCAN, on the same structures, differed from 23 barriers by a mean of 0.005 eV (0.5% of their mean size). The test of a top's order left 13 voids' barriers unchanged, 12 of them in metallic glasses. Three more, in trial cells of nitrides, gave no comparison, as the repeat found a lower start. No larger cell was tried.", "the_host": {"cells": "3 periodic cells with no surface, chosen from four or five for a low energy and no strong Bragg peak, though so small a cell can be partly ordered or demixed. Learned potentials quenched them from the melt (NEP89, under 1 GPa, at about 10 and 200 K/ps; PET-MAD-S 1.6 at about 400 K/ps), with springs to keep hot anions from pairing. The learned PET-MAD-S 1.6 annealed each briefly and kept whichever of 630 or more local disturbances, swaps of unlike atoms among them, lowered it, and r²SCAN relaxed it to about zero stress. Such a glass can still settle further, and a deposited film can be more porous, less pure or crystalline.", "atoms_in_a_cell": {"B": 22, "N": 18, "W": 70}, "in_r²SCAN_without_spin": {"density_g_cm3": 16.06, "one_cell's_rough_bulk_modulus_GPa": 290, "states_at_the_Fermi_level_per_eV_and_atom": 0.43, "mean_Bader_charges_e": {"B": -0.95, "N": -1.54, "W": 0.7}}}, "over_the_hops": {"on_W_sites": {"substitution_energy_eV": {"count": 4, "mean": {"r²SCAN": -0.23, "PBEsol": -0.15, "RPBE": -0.2}, "r²SCAN's_range": [-0.79, 0.09], "r²SCAN's_standard_error": 0.2, "methods'_agreement_beyond_0.05_eV": {"on_each_member's_sign": {"agree": 4, "disagree": 0}, "on_each_pair's_order": {"agree": 5, "disagree": 0, "too_close_to_tell": 1}}}, "binding_to_the_vacancy_eV": {"count": 4, "mean": {"r²SCAN": -0.11, "PBEsol": -0.16, "RPBE": -0.08}, "r²SCAN's_range": [-0.31, -0.01], "r²SCAN's_standard_error": 0.07, "methods'_agreement_beyond_0.05_eV": {"on_each_member's_sign": {"agree": 2, "disagree": 0, "too_close_to_tell": 2}, "on_each_pair's_order": {"agree": 4, "disagree": 0, "too_close_to_tell": 2}}}, "barrier_eV": {"count": 4, "mean": {"r²SCAN": 0.8, "PBEsol": 0.62, "RPBE": 0.69}, "r²SCAN's_range": [0.43, 1.06], "r²SCAN's_standard_error": 0.15, "methods'_agreement_beyond_0.05_eV": {"on_each_member's_sign": {"agree": 4, "disagree": 0}, "on_each_pair's_order": {"agree": 5, "disagree": 0, "too_close_to_tell": 1}}}, "activation_over_the_host's_own_atom_eV": {"count": 4, "mean": {"r²SCAN": 0.02, "PBEsol": 0.04, "RPBE": 0.01}, "r²SCAN's_range": [-0.44, 0.76], "r²SCAN's_standard_error": 0.27, "methods'_agreement_beyond_0.05_eV": {"on_each_member's_sign": {"agree": 4, "disagree": 0}, "on_each_pair's_order": {"agree": 5, "disagree": 0, "too_close_to_tell": 1}}}}}, "hops": [{"hop": 1, "cell": 2, "between_sites_of": "W", "barrier_eV": {"r²SCAN": 1.06, "PBEsol": 0.89, "RPBE": 0.94}, "end_over_start_eV": {"r²SCAN": -0.29, "PBEsol": -0.31, "RPBE": -0.26}, "substitution_energy_eV": {"r²SCAN": -0.29, "PBEsol": -0.18, "RPBE": -0.25}, "binding_to_the_vacancy_eV": {"r²SCAN": -0.06, "PBEsol": -0.04, "RPBE": 0.03}, "activation_over_the_host's_own_atom_eV": {"r²SCAN": 0.11, "PBEsol": 0.22, "RPBE": 0.13}, "barrier_of_the_host's_own_atom_eV": {"r²SCAN": 1.01, "PBEsol": 0.71, "RPBE": 0.78}, "vacancy's_formation_energy_with_no_guest_eV": {"r²SCAN": 1.49, "PBEsol": 1.82, "RPBE": 1.51}, "log10_of_the_hop's_rate_per_s": {"100 °C": {"r²SCAN": -1.4, "PBEsol": 0.8, "RPBE": 0.2, "spread": 2.2}, "400 °C": {"r²SCAN": 5.2, "PBEsol": 6.5, "RPBE": 6.1, "spread": 1.3}}, "in_r²SCAN": {"with_no_vacancy": {"distance_from_the_site_Å": 0.1, "neighbours": {"B": {"count": 2, "shortest_Å": 2.14, "mean_Å": 2.21}, "N": {"count": 1, "shortest_Å": 2.06, "mean_Å": 2.06}, "W": {"count": 9, "shortest_Å": 2.54, "mean_Å": 2.88}}, "charge_e": -0.17, "volume_Å³": 14.6, "moment_μB": 0.0}, "at_the_start": {"neighbours": {"B": {"count": 2, "shortest_Å": 2.11, "mean_Å": 2.18}, "N": {"count": 1, "shortest_Å": 2.07, "mean_Å": 2.07}, "W": {"count": 9, "shortest_Å": 2.66, "mean_Å": 2.96}}, "charge_e": -0.09, "volume_Å³": 15.9, "moment_μB": 0.0, "atoms_near": "N -0.23 -0.69 -1.94; B -0.94 0.14 1.89; B 0.64 2.12 -0.38; W -1.81 1.93 0.20; W -0.46 -2.27 1.38; W -0.13 1.46 -2.38; W 0.25 2.17 1.76; W 1.88 -0.40 -2.07; W -2.03 -1.90 -0.85; N 1.20 -2.77 0.26; N 3.01 -1.01 -0.46; W 0.96 -0.10 3.11; W -3.08 -0.44 1.12; B -3.14 0.20 -1.08; W 2.53 -1.73 1.47"}, "at_the_top": {"neighbours": {"B": {"count": 2, "shortest_Å": 2.1, "mean_Å": 2.28}, "N": {"count": 1, "shortest_Å": 2.2, "mean_Å": 2.2}, "W": {"count": 10, "shortest_Å": 2.58, "mean_Å": 3.09}}, "charge_e": 0.03, "volume_Å³": 16.1, "moment_μB": 0.0, "atoms_near": "B -0.78 1.79 -0.76; N 1.55 -1.39 -0.73; B -2.07 -0.31 1.28; W -1.08 1.84 1.45; W 0.60 -0.95 -2.50; B 2.03 1.50 -1.30; B 1.94 -0.40 2.06; W -0.31 -0.55 2.81; W 1.29 -2.29 1.21; W -1.35 0.86 -2.64; N -1.67 -1.31 -2.41; W -1.64 -2.62 0.97; W 1.02 3.10 -0.03; N -0.01 -3.31 -0.07; W 1.28 1.85 2.45; W -3.05 1.42 -0.16; W 3.20 -0.31 -1.35; B -0.33 2.82 -2.03"}, "moving_most_across_the_top": "the guest", "at_the_end": {"neighbours": {"B": {"count": 3, "shortest_Å": 2.23, "mean_Å": 2.28}, "N": {"count": 1, "shortest_Å": 2.11, "mean_Å": 2.11}, "W": {"count": 9, "shortest_Å": 2.66, "mean_Å": 2.89}}, "charge_e": -0.13, "volume_Å³": 15.1, "moment_μB": 0.0}, "jump_Å": 2.56, "neighbours_left_behind": 7, "other_atoms_that_moved_over_1_Å": [], "band": [[0.0, 0.0], [0.1, 0.13], [0.7, 0.42], [1.4, 0.9], [1.9, 0.14], [2.3, -0.35], [2.6, -0.48]], "moved_with_spin": false, "rise_in_the_cell's_pressure_from_start_to_top_GPa": -0.66, "estimated_change_at_a_relaxed_volume_eV": {"barrier": -0.04}}}, {"hop": 2, "cell": 2, "between_sites_of": "W", "barrier_eV": {"r²SCAN": 0.67, "PBEsol": 0.42, "RPBE": 0.62}, "end_over_start_eV": {"r²SCAN": -0.32, "PBEsol": -0.45, "RPBE": -0.35}, "substitution_energy_eV": {"r²SCAN": 0.06, "PBEsol": 0.13, "RPBE": 0.07}, "binding_to_the_vacancy_eV": {"r²SCAN": -0.07, "PBEsol": -0.19, "RPBE": -0.07}, "activation_over_the_host's_own_atom_eV": {"r²SCAN": -0.44, "PBEsol": -0.41, "RPBE": -0.34}, "barrier_of_the_host's_own_atom_eV": {"r²SCAN": 1.18, "PBEsol": 1.02, "RPBE": 1.04}, "vacancy's_formation_energy_with_no_guest_eV": {"r²SCAN": 1.67, "PBEsol": 1.92, "RPBE": 1.61}, "log10_of_the_hop's_rate_per_s": {"100 °C": {"r²SCAN": 3.9, "PBEsol": 7.3, "RPBE": 4.5, "spread": 3.4}, "400 °C": {"r²SCAN": 8.2, "PBEsol": 10.0, "RPBE": 8.5, "spread": 1.8}}, "in_r²SCAN": {"with_no_vacancy": {"distance_from_the_site_Å": 0.1, "neighbours": {"B": {"count": 3, "shortest_Å": 2.27, "mean_Å": 2.45}, "N": {"count": 1, "shortest_Å": 2.17, "mean_Å": 2.17}, "W": {"count": 10, "shortest_Å": 2.56, "mean_Å": 2.86}}, "charge_e": -0.23, "volume_Å³": 14.4, "moment_μB": 0.0}, "at_the_start": {"neighbours": {"B": {"count": 2, "shortest_Å": 2.23, "mean_Å": 2.32}, "N": {"count": 1, "shortest_Å": 2.12, "mean_Å": 2.12}, "W": {"count": 9, "shortest_Å": 2.54, "mean_Å": 2.87}}, "charge_e": -0.18, "volume_Å³": 15.4, "moment_μB": 0.0, "atoms_near": "N 1.80 -0.70 -0.86; B -2.13 -0.50 0.44; B -0.40 2.31 0.53; W 0.68 1.98 -1.44; W -1.20 0.83 2.19; W -1.63 0.15 -2.08; W 0.60 -1.80 -1.97; B 0.17 -2.79 0.48; W -1.63 -2.35 -0.73; W -1.22 -1.87 2.04; W -2.53 1.72 -0.14; W 1.47 2.08 1.77; W 3.09 0.33 0.27; B 0.73 0.62 3.14"}, "at_the_top": {"neighbours": {"B": {"count": 2, "shortest_Å": 2.3, "mean_Å": 2.33}, "N": {"count": 1, "shortest_Å": 2.06, "mean_Å": 2.06}, "W": {"count": 9, "shortest_Å": 2.66, "mean_Å": 2.96}}, "charge_e": -0.12, "volume_Å³": 16.5, "moment_μB": 0.0, "atoms_near": "N 0.94 0.16 -1.83; B -0.60 -2.17 -0.50; B -0.04 1.07 2.11; W 2.42 0.90 -0.62; W -2.12 -1.25 1.09; W -2.02 1.42 1.17; W -0.09 1.97 -2.02; W 1.73 -1.89 -1.20; W 0.63 2.69 0.84; B -3.00 0.11 -0.52; W -0.24 -1.14 -2.86; B -1.24 2.99 -0.46; W -2.46 -1.75 -1.67; W 2.79 -1.54 1.35; N 2.43 -0.12 2.63"}, "moving_most_across_the_top": "the guest", "at_the_end": {"neighbours": {"B": {"count": 1, "shortest_Å": 2.09, "mean_Å": 2.09}, "N": {"count": 1, "shortest_Å": 2.21, "mean_Å": 2.21}, "W": {"count": 10, "shortest_Å": 2.64, "mean_Å": 2.99}}, "charge_e": -0.19, "volume_Å³": 17.3, "moment_μB": 0.0}, "jump_Å": 2.79, "neighbours_left_behind": 8, "other_atoms_that_moved_over_1_Å": [], "band": [[0.0, 0.0], [0.5, 0.22], [0.8, 0.36], [1.4, 0.71], [2.1, 0.38], [2.3, 0.45], [2.6, 0.51], [2.8, -0.45]], "moved_with_spin": false, "rise_in_the_cell's_pressure_from_start_to_top_GPa": -1.33, "estimated_change_at_a_relaxed_volume_eV": {"barrier": -0.07}}}, {"hop": 3, "cell": 3, "between_sites_of": "W", "barrier_eV": {"r²SCAN": 0.43, "PBEsol": 0.26, "RPBE": 0.28}, "end_over_start_eV": {"r²SCAN": -0.72, "PBEsol": -0.77, "RPBE": -0.81}, "substitution_energy_eV": {"r²SCAN": 0.09, "PBEsol": 0.19, "RPBE": 0.1}, "binding_to_the_vacancy_eV": {"r²SCAN": -0.01, "PBEsol": -0.07, "RPBE": 0.02}, "activation_over_the_host's_own_atom_eV": {"r²SCAN": -0.33, "PBEsol": -0.42, "RPBE": -0.38}, "barrier_of_the_host's_own_atom_eV": {"r²SCAN": 0.77, "PBEsol": 0.74, "RPBE": 0.65}, "vacancy's_formation_energy_with_no_guest_eV": {"r²SCAN": 1.85, "PBEsol": 2.05, "RPBE": 1.83}, "log10_of_the_hop's_rate_per_s": {"100 °C": {"r²SCAN": 7.1, "PBEsol": 9.4, "RPBE": 9.1, "spread": 2.3}, "400 °C": {"r²SCAN": 9.9, "PBEsol": 11.2, "RPBE": 11.0, "spread": 1.3}}, "in_r²SCAN": {"with_no_vacancy": {"distance_from_the_site_Å": 0.3, "neighbours": {"N": {"count": 2, "shortest_Å": 2.13, "mean_Å": 2.19}, "W": {"count": 11, "shortest_Å": 2.55, "mean_Å": 2.92}}, "charge_e": -0.23, "volume_Å³": 15.7, "moment_μB": 0.0}, "at_the_start": {"neighbours": {"N": {"count": 1, "shortest_Å": 2.19, "mean_Å": 2.19}, "W": {"count": 10, "shortest_Å": 2.59, "mean_Å": 2.93}}, "charge_e": -0.32, "volume_Å³": 17.5, "moment_μB": 0.0, "atoms_near": "N -0.64 1.77 -1.11; W -0.22 -2.56 -0.29; N 1.67 0.80 -1.97; W -0.19 -1.55 2.27; W 0.70 2.57 0.70; W 2.15 -1.70 0.50; W -0.41 1.03 2.62; W -1.98 2.08 0.36; W 2.76 0.87 -0.18; W -2.08 0.67 -2.21; B 1.43 -2.14 -1.75; W 0.66 -0.61 -3.13; W -2.65 -1.87 -1.17; N 3.06 -0.18 1.68"}, "at_the_top": {"neighbours": {"N": {"count": 1, "shortest_Å": 2.11, "mean_Å": 2.11}, "W": {"count": 9, "shortest_Å": 2.53, "mean_Å": 2.91}}, "charge_e": -0.32, "volume_Å³": 17.8, "moment_μB": 0.0, "atoms_near": "N 0.39 1.77 -1.09; W 0.83 -2.36 -0.38; W -1.07 2.43 0.21; W -0.99 0.86 -2.44; W 0.86 -1.39 2.25; W -1.70 -1.81 -1.25; W 0.59 1.21 2.55; W -3.02 0.56 -0.31; W 1.62 2.66 0.51; B -3.03 -1.58 0.58; N 2.72 0.92 -2.01; W -2.11 1.44 2.41; W 1.67 -0.51 -3.08; W 3.20 -1.58 0.43"}, "moving_most_across_the_top": "the guest", "at_the_end": {"neighbours": {"B": {"count": 1, "shortest_Å": 2.35, "mean_Å": 2.35}, "W": {"count": 10, "shortest_Å": 2.6, "mean_Å": 2.8}}, "charge_e": -0.59, "volume_Å³": 17.0, "moment_μB": 0.0}, "jump_Å": 2.18, "neighbours_left_behind": 5, "other_atoms_that_moved_over_1_Å": [], "band": [[0.0, 0.0], [0.3, 0.19], [0.7, 0.37], [1.0, 0.38], [1.4, 0.28], [1.7, 0.11], [2.0, -0.6], [2.2, -0.79]], "moved_with_spin": false, "rise_in_the_cell's_pressure_from_start_to_top_GPa": -0.17, "estimated_change_at_a_relaxed_volume_eV": {"barrier": -0.01}}}, {"hop": 4, "cell": 3, "between_sites_of": "W", "barrier_eV": {"r²SCAN": 1.03, "PBEsol": 0.91, "RPBE": 0.91}, "end_over_start_eV": {"r²SCAN": -0.18, "PBEsol": -0.23, "RPBE": -0.12}, "substitution_energy_eV": {"r²SCAN": -0.79, "PBEsol": -0.74, "RPBE": -0.71}, "binding_to_the_vacancy_eV": {"r²SCAN": -0.31, "PBEsol": -0.35, "RPBE": -0.28}, "activation_over_the_host's_own_atom_eV": {"r²SCAN": 0.76, "PBEsol": 0.77, "RPBE": 0.64}, "barrier_of_the_host's_own_atom_eV": {"r²SCAN": 0.58, "PBEsol": 0.49, "RPBE": 0.55}, "vacancy's_formation_energy_with_no_guest_eV": {"r²SCAN": 2.36, "PBEsol": 2.52, "RPBE": 2.25}, "log10_of_the_hop's_rate_per_s": {"100 °C": {"r²SCAN": -1.0, "PBEsol": 0.6, "RPBE": 0.6, "spread": 1.6}, "400 °C": {"r²SCAN": 5.4, "PBEsol": 6.3, "RPBE": 6.3, "spread": 0.9}}, "in_r²SCAN": {"with_no_vacancy": {"distance_from_the_site_Å": 0.1, "neighbours": {"B": {"count": 4, "shortest_Å": 2.1, "mean_Å": 2.16}, "W": {"count": 9, "shortest_Å": 2.64, "mean_Å": 2.91}}, "charge_e": -0.45, "volume_Å³": 14.5, "moment_μB": 0.0}, "at_the_start": {"neighbours": {"B": {"count": 4, "shortest_Å": 2.11, "mean_Å": 2.15}, "W": {"count": 8, "shortest_Å": 2.63, "mean_Å": 2.91}}, "charge_e": -0.45, "volume_Å³": 15.5, "moment_μB": 0.0, "atoms_near": "B -0.04 -2.06 0.43; B 1.86 0.19 1.01; B -1.89 0.11 -1.04; B -0.25 1.00 1.94; W 0.31 -0.66 -2.53; W -1.85 -0.93 1.65; W 2.02 1.48 -1.25; W 2.21 -1.68 -0.35; W -1.79 -2.28 -0.89; W 0.83 -1.45 2.55; W -1.09 2.83 0.59; W 1.64 2.54 1.20; B 0.68 3.35 -0.60; B 0.98 -3.25 1.06; B 2.95 -0.89 1.85"}, "at_the_top": {"neighbours": {"B": {"count": 3, "shortest_Å": 2.15, "mean_Å": 2.3}, "W": {"count": 7, "shortest_Å": 2.57, "mean_Å": 2.84}}, "charge_e": -0.28, "volume_Å³": 16.4, "moment_μB": 0.0, "atoms_near": "B -1.59 -1.39 -0.38; B 0.91 2.01 0.17; B 0.31 -0.30 2.50; W 2.52 0.16 -0.48; W -1.04 1.90 1.44; W 0.51 -2.11 -1.61; B 1.96 -1.03 1.68; W -1.26 -1.80 1.77; W -2.96 0.53 -0.31; W 1.96 1.35 1.92; W -0.67 2.83 -1.06; N -2.70 0.79 1.69; B 0.19 -3.36 1.05"}, "moving_most_across_the_top": "the guest", "at_the_end": {"neighbours": {"B": {"count": 2, "shortest_Å": 2.13, "mean_Å": 2.2}, "W": {"count": 9, "shortest_Å": 2.63, "mean_Å": 2.82}}, "charge_e": -0.51, "volume_Å³": 16.2, "moment_μB": 0.0}, "jump_Å": 2.55, "neighbours_left_behind": 8, "other_atoms_that_moved_over_1_Å": [], "band": [[0.0, 0.0], [0.2, 0.37], [0.9, 0.56], [1.2, 0.63], [1.6, 0.93], [2.1, 0.41], [2.4, -0.22], [2.6, -0.24], [2.5, -0.28]], "moved_with_spin": false, "rise_in_the_cell's_pressure_from_start_to_top_GPa": -0.24, "estimated_change_at_a_relaxed_volume_eV": {"barrier": -0.01}}}], "run_times": ["r²SCAN relaxations and elastic bands in our DFT code, for a hop into a vacancy, 7 runs (109 atoms): 31 to 39 s each on one H200.", "searches for lower electronic states, and single points in r²SCAN, PBEsol and RPBE, in our DFT code, 13 runs (109 to 110 atoms): 33 to 106 s each on one H200.", "a search for paths on the learned potential PET-MAD-S 1.6, 4 runs (109 atoms): 377 to 589 s each on 4 vCPUs (Intel Xeon).", "r²SCAN relaxations in our DFT code, of a guest on the host's site, 4 runs (110 atoms): 196 to 218 s each on 8 vCPUs (AMD EPYC).", "r²SCAN relaxations and elastic bands in our DFT code, for a hop into a vacancy (109 atoms): 38 s on one H100.", "searches for lower electronic states, and single points in r²SCAN, PBEsol and RPBE, in our DFT code, 2 runs (110 atoms): 31 to 33 s each on one H100.", "r²SCAN relaxation of an element's crystal in our DFT code, 2 runs (1 to 2 atoms): 9 to 12 s each on 8 vCPUs (AMD EPYC).", "PBEsol relaxation of an element's crystal in our DFT code, 2 runs (1 to 2 atoms): 7 to 9 s each on 8 vCPUs (AMD EPYC).", "RPBE relaxation of an element's crystal in our DFT code, 2 runs (1 to 2 atoms): 8 s each on 8 vCPUs (AMD EPYC)."]}